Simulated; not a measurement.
{"material": "amorphous SiO₂/largely crystalline HfO₂ with an oxide layer of 50% Al and 50% Sn", "family": "dipole layers between amorphous silica and largely crystalline hafnia", "design": {"dopant": "Al", "codopant": "Sn", "share": 50}, "added_cations_1e14_per_cm2": {"Al": 3.63, "Sn": 3.63}, "method": "Learned potentials made this structure. NEP89 quenched the two films, and PET-MAD relaxed them, and then, with every mass set to 25 u, melted the middle of the stack at 5000 K, held it at 3200 K for 4.5 ps, cooled it to 1400 K in 9 ps and then to 100 K, and relaxed it. r²SCAN at 500 eV (PAW, Γ point, dipole correction) then relaxed it for up to 12 steps, towards 0.12 eV/Å. Atoms tagged 0 stayed where the potentials put them, and those tagged 2 moved as one body. The undoped stacks' and crystalline oxides' values were calculated beforehand in the DFT code, with the same PAW files. A threshold shift is the vacuum step of a blank, which is the same stack with a layer of HfO₂, less this stack's.", "check_against_measurements": "This method missed its check: for six elements, differences between mean shifts were 0.32 V off, where 0.25 was allowed and predicting no change gives 0.44. That supports a large change's direction, and not its size. The other quantities are unchecked. Measured with Al alone, in other stacks: +40 mV for each 10¹⁴/cm² (Suarez-Segovia et al., IEEE Electron Device Letters), and +0.12 V for 0.56 nm of its oxide (Zheng et al., IEEE Transactions on Electron Devices, 2022). No measured shift was compared for Sn.", "limits": "There is no silicon channel, gate metal or fixed charge, and the layer was put at the interface by hand. The potentials have no explicit long-range electrostatics. PET-MAD's energies favour large dipoles more than r²SCAN's do, so it probably exaggerates differences between layers. The slab's free faces can set its gap. The melt's height is fixed by an assumed volume for each oxide, which the added thickness mostly repeats.", "note": "This is one small glass. Its step scatters from glass to glass by 0.6 to 1.2 V, depending on the layer, so only the mean of many is a prediction. A state's shares are as the DFT code divides it among the atoms, and another division would give other shares.", "zero_of_the_shifts": "The blank only adds HfO₂ to HfO₂, which should shift nothing, yet its vacuum step lies 0.26 ± 0.05 V from that of the stack with no layer, for an unknown cause. So the zero of these shifts is unsure by about that much, and those from the blank were mostly more negative than the measured ones.", "threshold_shift_of_all_cells_V": {"mean": 0.034, "standard_error": 0.079, "cells": 118, "mean_from_the_stack_with_no_layer": 0.298}, "r2SCAN": {"vacuum_step_hafnia_less_silica_eV": -1.75, "slab_gap_eV": 3.557, "highest_filled_state_shares": {"O": 0.96, "Si": 0.0, "Hf": 0.02, "Sn": 0.01, "Al": 0.01}, "lowest_empty_state_shares": {"O": 0.6, "Si": 0.04, "Hf": 0.03, "Sn": 0.31, "Al": 0.03}, "threshold_shift_V": 0.412, "largest_force_left_eV_per_angstrom": 0.061, "dopants": {"Al": {"effective_coordination_number": 4.6, "oxygen_bond_angstrom": 1.835, "share_of_its_oxygens_on_Si": 0.19, "share_of_its_oxygens_on_Hf": 0.62}, "Sn": {"effective_coordination_number": 4.22, "oxygen_bond_angstrom": 1.977, "share_of_its_oxygens_on_Si": 0.65, "share_of_its_oxygens_on_Hf": 0.29}}, "Si_O_Si_bridges": 40, "oxygens_on_one_Si": 16, "O_O_bonds": 0}, "structure_from_the_learned_potentials": {"cell_angstrom": [10.5, 10.5, 29.0], "elements": "O Si O O O O Si O O O Si O O O Si O O Si O Si O Si O O O Si O Si Si O Si Si O O O O Si O O O O O Si O O O O O Si Si Si Si O O O O O O O O Si O O Si Si Si O O Si O Si O Hf O O O Hf Hf Hf O O O Hf Hf O O O Hf Hf O O Hf O O O O Hf O O Hf Hf Hf O O O O O O Hf O Hf O O O O O Hf O Hf Hf O Hf O Hf O O O O O O Hf O Hf O O O O O Hf Hf O O O O O O O O O Sn O Al Al O Sn Sn Al O Al O O O O Sn O O", "tags": "1010111101100101101110101000101111011100001000010010101001000001011011002222222111221221121211111221122211222111212121212121212122112212121112111111111111111111111111", "positions_angstrom": [[4.721, 2.57, 12.9], [9.276, 6.598, 8.918], [1.257, 9.917, 10.135], [2.996, 5.014, 5.201], [7.692, 2.15, 11.289], [7.084, 8.918, 13.518], [9.403, 5.922, 11.927], [1.64, 1.565, 13.728], [1.563, 6.036, 6.932], [8.89, 6.362, 10.456], [0.104, 0.155, 11.004], [9.256, 2.443, 7.486], [2.486, 1.594, 8.925], [4.035, 0.306, 15.012], [8.118, 1.306, 7.375], [9.156, 0.12, 10.321], [5.598, 7.651, 11.54], [5.619, 5.34, 8.472], [3.245, 0.797, 11.28], [2.658, 0.265, 9.89], [9.81, 3.661, 10.797], [3.418, 9.474, 7.455], [2.269, 5.296, 16.554], [8.483, 7.932, 8.4], [1.942, 4.057, 13.552], [4.455, 5.193, 5.904], [5.246, 6.572, 5.542], [1.819, 4.564, 6.268], [3.847, 9.556, 14.003], [4.248, 5.209, 7.562], [3.769, 4.645, 16.613], [0.758, 3.163, 10.301], [9.141, 7.03, 13.048], [0.546, 5.699, 11.96], [0.328, 7.123, 8.864], [4.8, 9.783, 12.756], [6.129, 9.08, 12.181], [2.148, 3.694, 10.932], [0.644, 3.569, 8.773], [4.739, 2.2, 7.618], [10.146, 8.079, 6.49], [4.772, 8.794, 6.879], [1.073, 10.477, 13.805], [6.522, 4.073, 7.953], [7.016, 1.912, 6.341], [3.622, 9.763, 9.058], [6.17, 6.789, 8.0], [6.73, 10.117, 11.036], [5.922, 2.996, 6.862], [5.887, 7.631, 6.626], [7.658, 0.787, 10.352], [8.675, 8.676, 6.974], [10.182, 4.219, 18.23], [8.685, 10.321, 7.023], [0.68, 1.672, 10.954], [0.257, 4.085, 6.165], [2.465, 3.141, 6.79], [5.664, 5.422, 12.825], [2.119, 8.528, 7.308], [7.323, 1.287, 8.789], [10.026, 3.853, 7.619], [3.101, 0.407, 6.722], [5.366, 3.873, 5.602], [4.939, 6.134, 11.566], [0.922, 7.451, 7.371], [8.794, 3.173, 11.959], [3.312, 5.973, 11.928], [9.201, 5.213, 8.019], [1.942, 5.603, 12.793], [5.271, 5.439, 10.086], [3.167, 1.871, 7.47], [7.318, 8.254, 6.136], [9.825, 2.455, 22.269], [8.47, 9.459, 23.73], [3.219, 5.955, 23.74], [8.47, 5.954, 23.731], [9.838, 5.954, 22.263], [7.168, 4.202, 23.369], [9.838, 9.456, 22.261], [9.466, 6.107, 20.088], [9.841, 7.834, 18.218], [7.382, 3.72, 14.832], [1.923, 7.704, 23.37], [7.175, 7.705, 23.361], [4.078, 3.833, 17.977], [8.411, 0.719, 21.779], [6.02, 2.457, 23.798], [0.436, 2.264, 17.776], [3.852, 1.645, 16.347], [3.162, 4.197, 21.789], [1.416, 0.406, 17.923], [1.915, 0.707, 23.377], [9.741, 2.385, 20.078], [1.904, 9.13, 19.709], [8.381, 4.694, 12.39], [6.615, 0.268, 19.086], [5.664, 2.045, 18.711], [0.768, 2.455, 23.799], [5.69, 4.202, 21.985], [6.323, 6.762, 17.526], [3.043, 4.202, 19.744], [4.586, 5.955, 22.267], [0.442, 4.202, 21.986], [6.03, 5.96, 23.789], [9.467, 0.714, 17.837], [9.337, 9.488, 20.168], [3.174, 7.707, 21.785], [5.689, 0.709, 21.985], [4.573, 2.456, 22.276], [4.605, 7.82, 18.273], [2.692, 0.426, 19.615], [4.284, 5.845, 20.209], [6.031, 9.453, 23.791], [5.712, 2.092, 16.772], [5.7, 7.706, 21.973], [7.368, 2.656, 19.455], [7.168, 0.708, 23.368], [4.372, 2.554, 20.191], [4.585, 9.457, 22.269], [0.138, 9.499, 17.124], [3.211, 2.458, 23.758], [3.212, 7.611, 19.683], [8.412, 4.196, 21.781], [8.607, 4.284, 19.558], [0.778, 5.958, 23.794], [1.872, 2.543, 19.282], [3.219, 9.458, 23.741], [4.037, 0.719, 18.146], [0.442, 0.709, 21.986], [3.16, 0.719, 21.79], [8.92, 6.969, 14.986], [7.256, 5.254, 18.455], [1.917, 4.202, 23.376], [8.462, 2.457, 23.749], [7.102, 7.974, 19.101], [0.452, 7.706, 21.976], [1.952, 5.935, 19.202], [8.425, 7.707, 21.776], [8.518, 0.785, 19.65], [0.392, 6.153, 17.826], [10.191, 5.94, 15.99], [0.778, 9.452, 23.792], [1.992, 2.573, 16.331], [1.572, 7.915, 16.948], [7.203, 6.67, 15.791], [4.633, 5.998, 16.407], [9.048, 8.803, 15.78], [4.447, 9.484, 20.126], [0.04, 10.232, 12.575], [7.256, 9.685, 15.37], [4.205, 8.218, 14.831], [8.598, 2.447, 14.843], [8.754, 7.809, 19.783], [6.249, 9.048, 16.913], [5.69, 3.867, 13.979], [2.845, 7.099, 15.657], [5.763, 9.215, 18.76], [7.796, 0.973, 15.142], [1.09, 2.955, 14.796], [1.856, 6.636, 14.029], [2.315, 9.497, 13.51], [10.106, 2.754, 15.773], [9.429, 2.489, 13.266], [2.891, 2.45, 12.277], [0.604, 10.286, 15.317], [4.162, 3.662, 15.365]]}, "structure_after_r2SCAN": {"cell_angstrom": [10.5, 10.5, 29.0], "elements": "O Si O O O O Si O O O Si O O O Si O O Si O Si O Si O O O Si O Si Si O Si Si O O O O Si O O O O O Si O O O O O Si Si Si Si O O O O O O O O Si O O Si Si Si O O Si O Si O Hf O O O Hf Hf Hf O O O Hf Hf O O O Hf Hf O O Hf O O O O Hf O O Hf Hf Hf O O O O O O Hf O Hf O O O O O Hf O Hf Hf O Hf O Hf O O O O O O Hf O Hf O O O O O Hf Hf O O O O O O O O O Sn O Al Al O Sn Sn Al O Al O O O O Sn O O", "tags": "1010111101100101101110101000101111011100001000010010101001000001011011002222222111221221121211111221122211222111212121212121212122112212121112111111111111111111111111", "positions_angstrom": [[4.778, 2.683, 12.816], [9.276, 6.598, 8.918], [1.289, 9.927, 10.143], [2.996, 5.014, 5.201], [7.923, 2.114, 11.291], [7.015, 8.96, 13.461], [9.361, 5.993, 11.877], [1.583, 1.633, 13.608], [1.563, 6.036, 6.932], [8.809, 6.362, 10.411], [0.079, 0.162, 10.914], [9.256, 2.443, 7.486], [2.486, 1.594, 8.925], [3.92, 0.495, 14.666], [8.118, 1.306, 7.375], [9.172, 0.04, 10.165], [5.611, 7.673, 11.416], [5.619, 5.34, 8.472], [3.234, 0.874, 11.272], [2.68, 0.28, 9.895], [9.944, 3.823, 10.841], [3.418, 9.474, 7.455], [2.041, 5.536, 16.5], [8.483, 7.932, 8.4], [1.799, 4.152, 13.394], [4.455, 5.193, 5.904], [5.246, 6.572, 5.542], [1.819, 4.564, 6.268], [3.755, 9.659, 13.776], [4.248, 5.209, 7.562], [3.497, 4.83, 16.349], [0.81, 3.182, 10.279], [9.008, 7.169, 12.888], [0.507, 5.894, 11.919], [0.328, 7.123, 8.864], [4.763, 9.784, 12.565], [6.119, 9.088, 12.073], [2.228, 3.682, 10.832], [0.644, 3.569, 8.773], [4.739, 2.2, 7.618], [10.146, 8.079, 6.49], [4.772, 8.794, 6.879], [1.026, 10.545, 13.653], [6.522, 4.073, 7.953], [7.016, 1.912, 6.341], [3.622, 9.763, 9.058], [6.17, 6.789, 8.0], [6.765, 10.15, 10.991], [5.922, 2.996, 6.862], [5.887, 7.631, 6.626], [7.724, 0.78, 10.317], [8.675, 8.676, 6.974], [9.906, 4.528, 17.929], [8.685, 10.321, 7.023], [0.578, 1.699, 10.875], [0.257, 4.085, 6.165], [2.465, 3.141, 6.79], [5.617, 5.535, 12.805], [2.119, 8.528, 7.308], [7.323, 1.287, 8.789], [10.026, 3.853, 7.619], [3.101, 0.407, 6.722], [5.366, 3.873, 5.602], [4.906, 6.181, 11.509], [0.922, 7.451, 7.371], [8.904, 3.263, 11.923], [3.275, 6.037, 11.845], [9.201, 5.213, 8.019], [1.902, 5.729, 12.737], [5.261, 5.427, 10.072], [3.167, 1.871, 7.47], [7.318, 8.254, 6.136], [9.633, 2.764, 21.911], [8.278, 9.768, 23.372], [3.027, 6.264, 23.382], [8.278, 6.264, 23.373], [9.646, 6.263, 21.904], [6.976, 4.512, 23.011], [9.645, 9.765, 21.903], [9.226, 6.406, 19.73], [9.587, 8.134, 17.968], [7.339, 4.008, 14.82], [1.731, 8.014, 23.012], [6.983, 8.015, 23.003], [3.933, 4.035, 17.688], [8.219, 1.028, 21.421], [5.828, 2.766, 23.44], [0.196, 2.547, 17.615], [3.596, 1.857, 15.962], [2.969, 4.506, 21.43], [1.149, 0.723, 17.753], [1.723, 1.016, 23.019], [9.535, 2.652, 19.688], [1.676, 9.51, 19.513], [8.354, 4.738, 12.334], [6.352, 0.581, 18.74], [5.427, 2.376, 18.304], [0.575, 2.764, 23.441], [5.498, 4.512, 21.627], [6.032, 7.005, 17.306], [2.861, 4.542, 19.41], [4.393, 6.264, 21.909], [0.25, 4.512, 21.628], [5.838, 6.269, 23.431], [9.199, 0.957, 17.522], [9.094, 9.788, 19.825], [2.982, 8.016, 21.427], [5.497, 1.018, 21.627], [4.381, 2.766, 21.918], [4.29, 8.146, 17.883], [2.519, 0.787, 19.328], [4.099, 6.186, 19.821], [5.839, 9.763, 23.433], [5.487, 2.326, 16.339], [5.508, 8.016, 21.615], [7.146, 2.929, 19.075], [6.976, 1.017, 23.01], [4.183, 2.812, 19.855], [4.393, 9.766, 21.911], [-0.076, 9.767, 16.981], [3.019, 2.767, 23.4], [2.893, 7.946, 19.313], [8.22, 4.505, 21.422], [8.347, 4.567, 19.236], [0.586, 6.268, 23.435], [1.688, 2.887, 19.04], [3.027, 9.767, 23.383], [3.8, 1.028, 17.781], [0.249, 1.019, 21.628], [2.968, 1.028, 21.432], [8.659, 7.377, 14.784], [6.941, 5.507, 18.22], [1.725, 4.511, 23.018], [8.27, 2.766, 23.39], [6.816, 8.269, 18.811], [0.26, 8.015, 21.618], [1.657, 6.224, 19.077], [8.233, 8.017, 21.418], [8.24, 1.066, 19.306], [0.135, 6.43, 17.646], [10.007, 6.43, 15.77], [0.585, 9.762, 23.434], [1.782, 2.823, 16.075], [1.492, 8.169, 16.985], [7.008, 6.923, 15.653], [4.413, 6.161, 16.165], [8.824, 9.218, 15.613], [4.231, 9.792, 19.77], [-0.086, 10.318, 12.498], [7.042, 10.056, 15.162], [4.078, 8.415, 14.73], [8.459, 2.684, 14.75], [8.478, 8.116, 19.478], [5.988, 9.408, 16.628], [5.639, 3.998, 13.972], [2.716, 7.369, 15.632], [5.494, 9.533, 18.411], [7.522, 1.272, 14.531], [0.77, 3.044, 14.506], [1.885, 6.743, 13.98], [2.234, 9.567, 13.252], [9.905, 2.909, 15.706], [9.605, 2.756, 13.314], [2.929, 2.54, 12.26], [0.614, 10.32, 15.173], [3.906, 3.899, 15.075]]}, "run_times": ["melt and quench of 2 cells with the learned potential PET-MAD, 64 runs (166 atoms): 2,218 to 4,771 s each on 4 vCPUs (AMD EPYC, Intel Xeon).", "r²SCAN relaxation, 128 runs (166 atoms): 93 to 1,556 s each on 16 vCPUs (AMD EPYC, Intel Xeon).", "HSE06 single point, 4 runs (166 atoms): 420 to 564 s each on 16 vCPUs (AMD EPYC)."]}